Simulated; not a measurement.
{"material": "amorphous SiO₂/largely crystalline HfO₂ with an oxide layer of 75% Al and 25% Ce", "family": "dipole layers between amorphous silica and largely crystalline hafnia", "design": {"dopant": "Al", "codopant": "Ce", "share": 25}, "added_cations_1e14_per_cm2": {"Al": 5.44, "Ce": 1.81}, "method": "Learned potentials made this structure. NEP89 quenched the two films, and PET-MAD relaxed them, and then, with every mass set to 25 u, melted the middle of the stack at 5000 K, held it at 3200 K for 4.5 ps, cooled it to 1400 K in 9 ps and then to 100 K, and relaxed it. r²SCAN at 500 eV (PAW, Γ point, dipole correction) then relaxed it for up to 12 steps, towards 0.12 eV/Å. Atoms tagged 0 stayed where the potentials put them, and those tagged 2 moved as one body. The undoped stacks' and crystalline oxides' values were calculated beforehand in the DFT code, with the same PAW files. A threshold shift is the vacuum step of a blank, which is the same stack with a layer of HfO₂, less this stack's.", "check_against_measurements": "This method missed its check: for six elements, differences between mean shifts were 0.32 V off, where 0.25 was allowed and predicting no change gives 0.44. That supports a large change's direction, and not its size. The other quantities are unchecked. Measured with Al alone, in other stacks: +40 mV for each 10¹⁴/cm² (Suarez-Segovia et al., IEEE Electron Device Letters), and +0.12 V for 0.56 nm of its oxide (Zheng et al., IEEE Transactions on Electron Devices, 2022). No measured shift was compared for Ce.", "limits": "There is no silicon channel, gate metal or fixed charge, and the layer was put at the interface by hand. The potentials have no explicit long-range electrostatics. PET-MAD's energies favour large dipoles more than r²SCAN's do, so it probably exaggerates differences between layers. The slab's free faces can set its gap. The melt's height is fixed by an assumed volume for each oxide, which the added thickness mostly repeats.", "note": "This is one small glass. Its step scatters from glass to glass by 0.6 to 1.2 V, depending on the layer, so only the mean of many is a prediction. A state's shares are as the DFT code divides it among the atoms, and another division would give other shares.", "zero_of_the_shifts": "The blank only adds HfO₂ to HfO₂, which should shift nothing, yet its vacuum step lies 0.26 ± 0.05 V from that of the stack with no layer, for an unknown cause. So the zero of these shifts is unsure by about that much, and those from the blank were mostly more negative than the measured ones. This layer's mean shift is negative from the blank and positive from the stack with no layer, so the calculation doesn't show which way it moves a threshold.", "threshold_shift_of_all_cells_V": {"mean": -0.021, "standard_error": 0.073, "cells": 122, "mean_from_the_stack_with_no_layer": 0.248}, "r2SCAN": {"vacuum_step_hafnia_less_silica_eV": -1.557, "slab_gap_eV": 1.494, "highest_filled_state_shares": {"Si": 0.0, "O": 0.92, "Hf": 0.06, "Ce": 0.01, "Al": 0.01}, "lowest_empty_state_shares": {"Si": 0.0, "O": 0.04, "Hf": 0.0, "Ce": 0.96, "Al": 0.0}, "threshold_shift_V": -0.535, "largest_force_left_eV_per_angstrom": 0.054, "dopants": {"Al": {"effective_coordination_number": 3.9, "oxygen_bond_angstrom": 1.774, "share_of_its_oxygens_on_Si": 0.32, "share_of_its_oxygens_on_Hf": 0.68}, "Ce": {"effective_coordination_number": 5.69, "oxygen_bond_angstrom": 2.283, "share_of_its_oxygens_on_Si": 0.09, "share_of_its_oxygens_on_Hf": 0.91}}, "Si_O_Si_bridges": 42, "oxygens_on_one_Si": 12, "O_O_bonds": 0}, "structure_from_the_learned_potentials": {"cell_angstrom": [10.5, 10.5, 29.0], "elements": "Si O Si Si Si O O O O Si O O Si O O O O O Si O O Si O O Si Si O Si O Si O O O O Si O O Si O Si O O O Si Si O Si Si Si O Si O O O Si O O O O O O O O Si O O O O O Si O O O Hf Hf Hf Hf Hf Hf O Hf O Hf O O O O O Hf Hf O O O O Hf O O O Hf O O O O O Hf O O O O Hf Hf Hf Hf O O O O O O O O Hf O Hf O O O Hf O O O O Hf O O O O Hf O Hf O O Hf O O Ce O Al O O Ce O Al O O O Al O Al O O O O Al Al", "tags": "111101100011101111100011001001100010010001111001001111000110010000110111121221211111212122211222211112121211212212112211112112211122112222221222111111111111111111111", "positions_angstrom": [[9.251, 8.69, 12.123], [8.662, 10.206, 12.015], [5.61, 0.186, 14.452], [2.312, 7.311, 9.639], [8.864, 7.868, 6.482], [10.318, 1.883, 11.761], [1.891, 6.081, 10.648], [5.533, 2.681, 6.819], [7.373, 4.471, 6.179], [2.384, 2.802, 9.034], [2.955, 9.337, 13.031], [9.31, 3.902, 10.498], [5.673, 6.742, 11.058], [10.433, 10.126, 8.71], [4.389, 10.04, 10.68], [8.667, 1.221, 9.877], [8.018, 5.866, 9.736], [3.259, 1.728, 9.845], [8.019, 7.456, 9.566], [9.747, 3.645, 5.53], [7.304, 3.575, 8.623], [9.928, 2.061, 5.91], [6.44, 6.108, 12.344], [1.129, 7.85, 15.253], [4.35, 5.27, 8.939], [6.373, 3.944, 7.329], [2.352, 8.615, 10.565], [0.784, 9.171, 7.698], [3.167, 4.187, 8.82], [2.141, 5.414, 12.131], [1.102, 4.143, 12.11], [6.188, 0.344, 5.8], [8.029, 0.079, 7.646], [1.421, 7.861, 8.383], [0.204, 3.302, 11.084], [2.064, 2.247, 7.571], [4.922, 0.519, 8.153], [6.022, 1.793, 12.064], [10.311, 8.581, 6.561], [8.949, 4.845, 6.312], [3.718, 6.763, 9.018], [1.594, 6.432, 13.261], [8.281, 7.939, 13.173], [8.559, 4.474, 9.19], [4.584, 0.808, 9.732], [1.906, 10.106, 7.014], [2.13, 1.106, 6.438], [8.917, 1.16, 11.468], [5.07, 1.144, 6.653], [5.334, 5.141, 7.67], [3.554, 8.973, 11.593], [4.485, 7.637, 11.697], [5.756, 1.678, 10.485], [6.53, 7.786, 10.136], [7.746, 10.481, 6.04], [3.649, 1.097, 5.854], [9.071, 6.394, 5.806], [5.236, 5.338, 10.298], [5.512, 3.002, 12.945], [9.815, 1.931, 7.539], [0.899, 1.515, 5.439], [7.903, 8.818, 16.346], [9.45, 4.824, 7.869], [9.256, 0.728, 8.478], [8.181, 7.773, 7.966], [7.981, 8.925, 5.6], [3.624, 5.028, 12.656], [7.697, 2.007, 12.266], [8.751, 1.072, 5.323], [1.217, 6.257, 14.82], [9.122, 8.095, 10.578], [1.0, 3.039, 9.733], [9.556, 1.938, 14.308], [7.024, 9.171, 23.248], [8.72, 7.289, 17.81], [8.774, 6.587, 22.149], [5.272, 1.336, 22.147], [3.444, 5.265, 19.497], [5.272, 6.585, 22.15], [5.72, 6.253, 14.992], [6.836, 4.882, 19.514], [5.666, 0.427, 12.848], [7.151, 7.639, 14.744], [9.373, 0.896, 16.798], [1.771, 10.466, 23.618], [10.147, 8.681, 18.368], [0.027, 5.179, 21.67], [5.09, 9.252, 19.563], [0.023, 9.174, 23.249], [1.772, 6.586, 22.154], [0.019, 10.428, 21.665], [5.363, 1.197, 20.015], [1.948, 9.002, 19.673], [3.521, 10.423, 21.663], [0.023, 3.922, 23.251], [7.024, 2.449, 21.859], [1.77, 2.772, 23.674], [5.3, 6.377, 20.005], [8.743, 2.486, 18.207], [5.802, 9.145, 14.81], [7.448, 8.525, 18.897], [8.774, 8.023, 23.676], [7.542, 4.05, 14.391], [5.272, 10.464, 23.62], [6.929, 10.264, 19.599], [0.024, 7.704, 21.859], [8.876, 0.843, 19.778], [4.962, 3.882, 19.532], [8.771, 10.465, 23.624], [3.406, 10.468, 19.382], [8.774, 1.336, 22.148], [3.523, 9.172, 23.247], [0.316, 10.351, 19.45], [1.772, 8.026, 23.677], [0.139, 3.244, 18.62], [1.282, 0.008, 15.01], [7.025, 10.422, 21.663], [3.522, 7.698, 21.862], [7.043, 0.968, 15.003], [8.8, 6.356, 19.868], [10.485, 6.004, 17.802], [5.448, 4.94, 13.534], [0.022, 2.456, 21.856], [0.994, 4.146, 16.838], [1.643, 6.122, 20.05], [7.024, 7.698, 21.86], [8.77, 5.214, 23.62], [2.801, 0.72, 16.397], [6.936, 0.681, 17.823], [3.536, 6.744, 18.092], [5.273, 2.772, 23.673], [3.519, 5.171, 21.667], [10.35, 5.001, 19.618], [6.937, 6.135, 17.953], [7.02, 5.172, 21.665], [3.522, 2.449, 21.86], [5.271, 5.213, 23.623], [3.521, 3.92, 23.25], [8.774, 2.773, 23.676], [1.77, 1.338, 22.145], [9.24, 3.694, 16.648], [5.273, 8.023, 23.674], [7.023, 3.92, 23.248], [1.772, 5.215, 23.63], [10.5, 5.16, 14.949], [5.394, 7.756, 18.057], [6.818, 3.203, 18.146], [7.84, 0.08, 16.435], [2.198, 5.588, 15.913], [1.415, 0.132, 17.802], [1.702, 7.941, 17.724], [3.906, 1.52, 17.949], [1.42, 9.11, 13.897], [4.334, 0.841, 15.148], [0.22, 8.829, 12.694], [1.439, 2.325, 16.071], [5.305, 2.37, 18.652], [8.581, 3.824, 19.81], [7.933, 2.35, 14.113], [2.439, 4.22, 18.207], [8.421, 6.461, 15.87], [3.527, 9.371, 17.402], [1.808, 1.107, 20.104], [8.805, 4.822, 15.382], [0.084, 1.268, 15.479]]}, "structure_after_r2SCAN": {"cell_angstrom": [10.5, 10.5, 29.0], "elements": "Si O Si Si Si O O O O Si O O Si O O O O O Si O O Si O O Si Si O Si O Si O O O O Si O O Si O Si O O O Si Si O Si Si Si O Si O O O Si O O O O O O O O Si O O O O O Si O O O Hf Hf Hf Hf Hf Hf O Hf O Hf O O O O O Hf Hf O O O O Hf O O O Hf O O O O O Hf O O O O Hf Hf Hf Hf O O O O O O O O Hf O Hf O O O Hf O O O O Hf O O O O Hf O Hf O O Hf O O Ce O Al O O Ce O Al O O O Al O Al O O O O Al Al", "tags": "111101100011101111100011001001100010010001111001001111000110010000110111121221211111212122211222211112121211212212112211112112211122112222221222111111111111111111111", "positions_angstrom": [[9.156, 8.759, 12.083], [8.548, 10.268, 12.015], [5.451, 0.302, 14.36], [2.296, 7.292, 9.623], [8.864, 7.868, 6.482], [10.277, 1.882, 11.758], [1.833, 6.046, 10.583], [5.533, 2.681, 6.819], [7.373, 4.471, 6.179], [2.384, 2.802, 9.034], [2.885, 9.41, 12.997], [9.293, 3.907, 10.491], [5.629, 6.775, 11.041], [10.433, 10.126, 8.71], [4.35, 10.019, 10.631], [8.648, 1.239, 9.861], [8.012, 5.879, 9.744], [3.215, 1.702, 9.848], [7.976, 7.466, 9.55], [9.747, 3.645, 5.53], [7.304, 3.575, 8.623], [9.928, 2.061, 5.91], [6.402, 6.177, 12.346], [1.031, 7.946, 15.159], [4.35, 5.27, 8.939], [6.373, 3.944, 7.329], [2.313, 8.578, 10.575], [0.784, 9.171, 7.698], [3.167, 4.187, 8.82], [2.069, 5.427, 12.085], [1.043, 4.15, 12.123], [6.188, 0.344, 5.8], [8.029, 0.079, 7.646], [1.421, 7.861, 8.383], [0.177, 3.298, 11.079], [2.064, 2.247, 7.571], [4.922, 0.519, 8.153], [5.949, 1.847, 11.996], [10.311, 8.581, 6.561], [8.949, 4.845, 6.312], [3.718, 6.763, 9.018], [1.52, 6.497, 13.165], [8.182, 8.011, 13.123], [8.548, 4.489, 9.184], [4.547, 0.802, 9.709], [1.906, 10.106, 7.014], [2.13, 1.106, 6.438], [8.852, 1.208, 11.455], [5.07, 1.144, 6.653], [5.334, 5.141, 7.67], [3.506, 8.991, 11.578], [4.452, 7.668, 11.711], [5.7, 1.72, 10.424], [6.473, 7.791, 10.088], [7.746, 10.481, 6.04], [3.649, 1.097, 5.854], [9.071, 6.394, 5.806], [5.223, 5.346, 10.308], [5.451, 3.025, 12.928], [9.815, 1.931, 7.539], [0.899, 1.515, 5.439], [7.738, 8.986, 16.196], [9.45, 4.824, 7.869], [9.256, 0.728, 8.478], [8.181, 7.773, 7.966], [7.981, 8.925, 5.6], [3.553, 5.049, 12.592], [7.616, 2.087, 12.185], [8.751, 1.072, 5.323], [1.086, 6.355, 14.71], [9.048, 8.159, 10.551], [1.004, 3.045, 9.747], [9.356, 2.03, 14.24], [6.726, 9.443, 23.08], [8.452, 7.51, 17.682], [8.476, 6.859, 21.981], [4.973, 1.608, 21.978], [3.14, 5.534, 19.36], [4.974, 6.857, 21.982], [5.535, 6.357, 14.908], [6.536, 5.147, 19.355], [5.575, 0.468, 12.752], [6.948, 7.755, 14.615], [9.21, 1.043, 16.748], [1.472, 10.738, 23.449], [9.881, 8.922, 18.24], [-0.271, 5.451, 21.502], [4.801, 9.528, 19.396], [-0.275, 9.446, 23.08], [1.474, 6.858, 21.985], [-0.279, 10.7, 21.496], [5.073, 1.475, 19.841], [1.653, 9.27, 19.549], [3.222, 10.695, 21.494], [-0.275, 4.194, 23.082], [6.725, 2.72, 21.69], [1.472, 3.044, 23.506], [5.006, 6.659, 19.832], [8.414, 2.711, 18.07], [5.601, 9.265, 14.77], [7.155, 8.795, 18.72], [8.476, 8.295, 23.508], [7.377, 4.19, 14.28], [4.974, 10.736, 23.451], [6.633, 10.527, 19.441], [-0.275, 7.976, 21.69], [8.577, 1.117, 19.652], [4.662, 4.161, 19.394], [8.472, 10.737, 23.455], [3.099, 10.743, 19.229], [8.476, 1.608, 21.98], [3.225, 9.444, 23.079], [0.018, 10.644, 19.262], [1.474, 8.298, 23.509], [-0.168, 3.433, 18.503], [1.1, 0.122, 14.904], [6.726, 10.694, 21.495], [3.224, 7.97, 21.693], [6.869, 1.094, 14.906], [8.519, 6.604, 19.705], [10.222, 6.227, 17.652], [5.364, 4.999, 13.492], [-0.276, 2.728, 21.688], [0.737, 4.268, 16.713], [1.346, 6.437, 19.873], [6.725, 7.97, 21.691], [8.471, 5.486, 23.452], [2.621, 0.88, 16.228], [6.758, 0.918, 17.664], [3.246, 6.973, 17.918], [4.974, 3.044, 23.505], [3.22, 5.443, 21.499], [10.08, 5.226, 19.454], [6.639, 6.402, 17.798], [6.722, 5.444, 21.497], [3.223, 2.721, 21.691], [4.972, 5.485, 23.454], [3.223, 4.192, 23.082], [8.476, 3.045, 23.508], [1.472, 1.61, 21.977], [9.006, 3.859, 16.499], [4.975, 8.295, 23.505], [6.724, 4.192, 23.08], [1.474, 5.487, 23.461], [10.296, 5.341, 14.817], [5.097, 8.023, 17.897], [6.496, 3.454, 17.986], [7.68, 0.238, 16.33], [2.023, 5.598, 15.778], [1.221, 0.351, 17.675], [1.407, 8.156, 17.658], [3.642, 1.77, 17.773], [1.323, 9.208, 13.819], [4.166, 0.999, 14.998], [0.134, 8.9, 12.622], [1.227, 2.472, 15.948], [4.979, 2.667, 18.51], [8.277, 4.09, 19.62], [7.748, 2.483, 14.021], [2.09, 4.43, 18.179], [8.197, 6.616, 15.767], [3.276, 9.582, 17.242], [1.512, 1.385, 19.936], [8.617, 5.007, 15.248], [-0.102, 1.378, 15.401]]}, "run_times": ["melt and quench of 2 cells with the learned potential PET-MAD, 64 runs (165 atoms): 2,062 to 5,563 s each on 4 vCPUs (AMD EPYC, Intel Xeon).", "r²SCAN relaxation, 128 runs (165 atoms): 349 to 7,947 s each on 16 vCPUs (AMD EPYC, Intel Xeon).", "HSE06 single point, 4 runs (165 atoms): 695 to 924 s each on 16 vCPUs (AMD EPYC)."]}